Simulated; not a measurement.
{"material": "amorphous Si₄₆Li₂₅Al₂₁B₈ oxide", "family": "silicate glasses and oxynitrides", "design": {"base": "Si", "second": "Al", "second_percent": 21, "third": "Li", "third_percent": 25, "fourth": "B", "fourth_percent": 8, "nitrogen": 0}, "nominal_atomic_percent": {"Al": 8.47, "B": 3.23, "Li": 10.08, "O": 59.68, "Si": 18.55}, "method": "One cell of this glass, which learned potentials quenched from the melt and DFT then relaxed. One cell's values scatter about the glass's. Springs kept the hot anions from pairing. So fast a quench leaves more disorder than a real glass has, and the composition may really crystallise or unmix. VASP then calculated the cells in r²SCAN+rVV10 at one k-point, without spin. A cell counts as relaxed if no force is over 0.15 eV/Å. A learned potential proposes how the ions follow a strain or a field, and directions in which it slides are pinned. That can leave one cell's modulus a fifth too high. The moduli are Voigt's averages, an upper bound. Neighbours are counted within 1.32 times the cation's usual distance to its three nearest anions, and their means are over the cations. The mean bond length averages each kind of bond's median. The formation energy is from the elements' crystals and molecules, whose runs had their own cutoff and k-meshes, with no correction. The electrons' responses are plain r²SCAN's. The spectrum is of independent electrons on a finer mesh, with the empty bands raised by HSE06's shift. Tauc's line is fitted where α is 30,000 to 200,000 per cm, and no gap is given where it ends well below the cells' lowest transitions. The index is at 633 nm, from ε∞ in a finite field, with that spectrum's dispersion.", "check_against_measurements": {"summary": "Against measurements on dense films and bulk glasses of oxides and oxynitrides, this method's mean error, and its root-mean-square error in a change, were: density 1% low and 5% (45 cases); Young's modulus 18% low and 21% (29 cases); index 1% high and 3% (34 cases); dielectric constant κ 3% low and 37% (76 cases); Tauc gap 13% low and 23% (31 cases, and 1 with no value). Over amorphous materials of all sorts, they were 1% high and 2% for 50 bond lengths, and 1% high and 13% for 53 coordination numbers. No formation energy or thermal conductivity was compared.", "properties": {"density": {"bar": "met", "least_change_taken_as_resolved": "12%"}, "Young's modulus": {"bar": "missed, with an error in a change of 21% (23% among films), against a bar of 11% and 64% for predicting no change", "least_change_taken_as_resolved": "26%"}, "refractive index": {"bar": "missed, with an error in a change of 4.1% among films, against a bar of 3.5% and 19% for predicting no change", "least_change_taken_as_resolved": "7%"}, "dielectric constant κ": {"bar": "missed, with an error in a change of 37% (45% among films), against a bar of 15% and 90% for predicting no change", "least_change_taken_as_resolved": "57%"}, "Tauc gap": {"bar": "missed, with an error in a change of 23%, against a bar of 9% and 39% for predicting no change", "least_change_taken_as_resolved": "26%"}, "mean bond length": {"bar": "missed, with an error in a change of 2.7% among films, against a bar of 2% and 22% for predicting no change", "least_change_taken_as_resolved": "4%"}, "mean coordination number": {"bar": "missed, with an error in a change of 13% (15% among films), against a bar of 10% and 69% for predicting no change", "least_change_taken_as_resolved": "17%"}}}, "atoms_in_the_cell": {"Al": 9, "B": 3, "Li": 10, "O": 61, "Si": 19}, "density_g_per_cm3": 2.233, "youngs_modulus_gpa": 58.975, "mean_coordination": 3.854, "mean_bond_length_angstrom": 1.729, "formation_energy_ev_per_atom": -2.913, "static_dielectric_constant": 5.082, "refractive_index": 1.496, "tauc_gap_ev": 6.797, "bulk_modulus_gpa": 33.225, "shear_modulus_gpa": 24.488, "electronic_dielectric_constant": 2.212, "hse06_gap_between_levels_at_gamma_ev": 6.133, "failures": [], "structure_from_the_learned_potential": {"cubic_cell_side_angstrom": 11.18, "positions_angstrom": {"Al": [[0.344, 10.487, 7.195], [3.006, 0.775, 2.887], [6.167, 11.166, 3.234], [1.074, 2.822, 9.512], [7.517, 8.802, 7.134], [0.942, 11.05, 10.08], [10.775, 6.485, 9.792], [5.052, 5.203, 2.838], [8.151, 5.647, 2.868]], "B": [[10.501, 1.573, 0.258], [4.064, 7.157, 4.62], [2.859, 3.461, 2.109]], "Li": [[10.359, 4.191, 0.656], [9.503, 3.275, 8.968], [2.167, 9.501, 4.968], [10.518, 8.803, 5.284], [9.551, 9.379, 9.644], [0.583, 10.45, 2.802], [5.949, 3.163, 9.623], [5.533, 9.146, 5.128], [2.405, 7.994, 9.983], [5.168, 2.376, 1.75]], "O": [[7.618, 3.809, 8.937], [3.896, 8.731, 0.723], [10.422, 10.664, 5.832], [10.397, 6.834, 6.136], [6.49, 9.527, 2.597], [4.573, 10.411, 8.038], [9.963, 0.412, 3.409], [8.259, 8.057, 5.757], [4.031, 0.038, 11.015], [4.47, 1.681, 8.858], [0.863, 7.329, 8.889], [11.13, 0.391, 0.231], [9.463, 1.748, 1.151], [7.44, 1.026, 2.635], [8.015, 5.85, 7.133], [4.806, 6.464, 1.676], [4.45, 2.635, 11.171], [3.766, 8.349, 4.886], [8.752, 10.266, 1.427], [8.453, 7.697, 2.096], [7.993, 8.536, 8.81], [11.016, 10.521, 8.851], [10.8, 2.025, 5.434], [4.043, 1.086, 6.241], [1.072, 8.945, 6.746], [10.815, 2.649, 10.607], [9.666, 5.384, 9.053], [3.227, 8.101, 8.07], [1.662, 0.396, 7.044], [0.24, 2.841, 7.966], [5.778, 8.444, 6.898], [7.161, 6.289, 9.701], [2.788, 6.507, 11.122], [2.127, 4.144, 9.877], [0.348, 5.534, 11.059], [4.077, 3.784, 2.63], [2.287, 0.353, 4.461], [2.127, 4.418, 1.404], [2.304, 2.248, 2.286], [8.691, 5.769, 4.482], [0.746, 8.9, 3.911], [6.704, 4.829, 2.724], [9.366, 5.508, 1.581], [4.509, 6.0, 4.381], [0.13, 4.463, 5.899], [1.784, 6.452, 6.525], [11.113, 7.534, 1.898], [2.459, 7.389, 2.454], [4.714, 0.759, 2.786], [8.385, 1.238, 5.404], [1.947, 9.733, 10.593], [2.048, 2.694, 5.927], [9.806, 7.558, 10.852], [2.075, 1.371, 9.927], [0.796, 6.238, 4.069], [7.931, 10.445, 7.035], [7.124, 8.595, 0.115], [6.35, 1.22, 7.182], [5.391, 8.261, 9.443], [2.362, 10.638, 1.879], [6.298, 10.863, 4.974]], "Si": [[0.516, 2.986, 6.368], [4.855, 0.771, 7.584], [7.236, 0.357, 6.124], [8.779, 6.539, 5.871], [0.992, 7.547, 3.115], [3.077, 10.106, 0.534], [3.763, 1.498, 10.334], [8.879, 0.576, 2.15], [2.483, 1.123, 5.879], [7.621, 9.062, 1.58], [4.722, 8.798, 8.07], [0.508, 5.976, 5.63], [9.755, 7.054, 1.214], [9.887, 0.776, 5.029], [3.521, 7.246, 1.238], [1.706, 7.71, 7.549], [1.909, 5.104, 11.149], [6.928, 7.888, 9.856], [8.061, 5.314, 8.705]]}}, "structure_relaxed_by_dft": {"cubic_cell_side_angstrom": 11.13, "positions_angstrom": {"Al": [[0.35, 10.492, 7.181], [2.962, 0.748, 2.899], [6.112, 11.095, 3.256], [1.076, 2.789, 9.448], [7.486, 8.783, 7.103], [0.957, 10.979, 10.068], [10.723, 6.456, 9.721], [5.034, 5.145, 2.865], [8.112, 5.631, 2.832]], "B": [[10.462, 1.525, 0.268], [4.048, 7.139, 4.611], [2.817, 3.419, 2.105]], "Li": [[10.383, 4.133, 0.695], [9.459, 3.238, 8.921], [2.17, 9.508, 4.902], [10.526, 8.807, 5.263], [9.501, 9.355, 9.599], [0.493, 10.348, 2.58], [5.882, 3.191, 9.616], [5.651, 9.003, 5.01], [2.427, 7.936, 9.914], [5.17, 2.361, 1.81]], "O": [[7.571, 3.776, 8.874], [3.936, 8.678, 0.746], [10.399, 10.661, 5.808], [10.328, 6.874, 6.096], [6.447, 9.434, 2.661], [4.543, 10.397, 8.019], [9.907, 0.41, 3.37], [8.159, 8.051, 5.68], [4.053, 0.037, 10.993], [4.482, 1.706, 8.869], [0.857, 7.304, 8.828], [11.119, 0.349, 0.3], [9.378, 1.696, 1.106], [7.363, 0.991, 2.606], [7.955, 5.861, 7.092], [4.814, 6.4, 1.69], [4.405, 2.652, 0.058], [3.768, 8.341, 4.846], [8.697, 10.166, 1.446], [8.384, 7.588, 2.091], [7.942, 8.499, 8.778], [10.964, 10.496, 8.838], [10.764, 2.065, 5.338], [4.048, 1.173, 6.251], [1.058, 8.953, 6.704], [10.788, 2.593, 10.56], [9.623, 5.354, 8.977], [3.206, 8.088, 8.009], [1.67, 0.456, 7.066], [0.209, 2.811, 7.922], [5.755, 8.429, 6.86], [7.118, 6.244, 9.67], [2.821, 6.456, 11.053], [2.131, 4.114, 9.793], [0.358, 5.517, 10.985], [4.019, 3.755, 2.666], [2.292, 0.368, 4.491], [2.094, 4.369, 1.374], [2.255, 2.203, 2.272], [8.666, 5.75, 4.443], [0.74, 8.876, 3.859], [6.685, 4.76, 2.732], [9.346, 5.442, 1.565], [4.498, 5.978, 4.387], [0.076, 4.489, 5.916], [1.771, 6.462, 6.445], [11.053, 7.532, 1.848], [2.449, 7.324, 2.424], [4.669, 0.737, 2.801], [8.353, 1.261, 5.37], [1.977, 9.664, 10.548], [2.036, 2.741, 5.904], [9.731, 7.51, 10.777], [2.079, 1.35, 9.907], [0.746, 6.203, 4.015], [7.954, 10.414, 7.027], [7.05, 8.533, 0.143], [6.359, 1.224, 7.191], [5.344, 8.224, 9.402], [2.358, 10.553, 1.884], [6.282, 10.809, 4.989]], "Si": [[0.493, 3.005, 6.326], [4.854, 0.805, 7.581], [7.232, 0.368, 6.12], [8.714, 6.542, 5.819], [0.979, 7.516, 3.07], [3.102, 10.041, 0.546], [3.754, 1.501, 10.333], [8.806, 0.544, 2.131], [2.489, 1.171, 5.887], [7.556, 8.972, 1.609], [4.695, 8.783, 8.026], [0.47, 5.983, 5.584], [9.71, 6.989, 1.181], [9.854, 0.801, 4.982], [3.539, 7.189, 1.232], [1.69, 7.705, 7.487], [1.917, 5.07, 11.072], [6.878, 7.842, 9.822], [8.013, 5.285, 8.649]]}}, "run_times": ["melt and quench on the learned potential PET-MAD-S 1.6 (with VASP's single points, to correct its pressure), 6 runs (99 to 102 atoms): 3,726 to 8,133 s each on 4 vCPUs (AMD EPYC, Intel Xeon).", "r²SCAN+rVV10 relaxation in VASP, 6 runs (99 to 102 atoms): 188 to 736 s each on 16 vCPUs (AMD EPYC, Intel Xeon).", "r²SCAN response to a field in VASP, 4 runs (99 to 102 atoms): 677 to 1,255 s each on 16 vCPUs (AMD EPYC, Intel Xeon).", "r²SCAN+rVV10 force constants in VASP, 4 runs (99 to 102 atoms): 472 to 837 s each on 16 vCPUs (AMD EPYC, Intel Xeon).", "r²SCAN+rVV10 elastic constants in VASP, 6 runs (99 to 102 atoms): 693 to 1,014 s each on 16 vCPUs (AMD EPYC, Intel Xeon).", "HSE06 levels in VASP, 4 runs (99 to 102 atoms): 113 to 251 s each on 16 vCPUs (AMD EPYC, Intel Xeon).", "r²SCAN optical spectrum in VASP, 4 runs (99 to 102 atoms): 373 to 736 s each on 16 vCPUs (AMD EPYC, Intel Xeon).", "r²SCAN response to a field in VASP (again, by damped steps, as the Born charges had missed their sum rule) (102 atoms): 2,191 s on 16 vCPUs (AMD EPYC)."]}